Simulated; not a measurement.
{"material": "amorphous SiO₂/largely crystalline HfO₂ with an oxide layer of 50% Mg and 50% Po, at 10.9×10¹⁴ cations/cm²", "family": "thinner and thicker dipole layers between amorphous silica and largely crystalline hafnia", "design": {"dopant": "Mg", "codopant": "Po", "share": 50, "cations": 12}, "added_cations_1e14_per_cm2": {"Mg": 5.44, "Po": 5.44}, "method": "Learned potentials made this structure. NEP89 quenched the two films, and PET-MAD relaxed them, and then, with every mass set to 25 u, melted the middle of the stack at 5000 K, held it at 3200 K for 4.5 ps, cooled it to 1400 K in 9 ps and then to 100 K, and relaxed it. r²SCAN at 500 eV (PAW, Γ point, dipole correction) then relaxed it for up to 12 steps, towards 0.12 eV/Å. Atoms tagged 0 stayed where the potentials put them, and those tagged 2 moved as one body. The undoped stacks' and crystalline oxides' values were calculated beforehand in the DFT code, with the same PAW files. A threshold shift is the vacuum step of a blank, which is the same stack with a layer of HfO₂, less this stack's. The blank's layer has as many cations as this one. What HSE06 adds to the blank is taken from a blank with eight. No cell was tested for whether bonds still join the silica to the hafnia.", "check_against_measurements": "At this dose the method failed its check. With La, Al and Y, mean shifts from the blank were 0.37 V off, where predicting no shift gives 0.29, though the three came out in the measured order. From the stack with no layer, which wasn't the check's zero, they were 0.20 V off. The measured values were interpolated or scaled from other doses, and the other elements and quantities are unchecked at this one. Measured with Mg alone, in other stacks: −0.2 V (Ritzenthaler et al., ICICDT 2015) and −0.5 V (Sato et al., VLSI Symposium 2008), both at unknown doses. No measured shift was compared for Po.", "limits": "There is no silicon channel, gate metal or fixed charge, and the layer was put at the interface by hand. The potentials have no explicit long-range electrostatics. PET-MAD's energies favour large dipoles more than r²SCAN's do, so it probably exaggerates differences between layers. The slab's free faces can set its gap. The melt's height is fixed by an assumed volume for each oxide, which the added thickness mostly repeats.", "note": "This is one small glass. Its step scatters from glass to glass by 0.6 to 1.2 V, depending on the layer, so only the mean of many is a prediction. A state's shares are as the DFT code divides it among the atoms, and another division would give other shares.", "zero_of_the_shifts": "The blank only adds HfO₂ to HfO₂, which should shift nothing, yet its vacuum step lies 0.41 ± 0.05 V from that of the stack with no layer, for an unknown cause. So the zero of these shifts is unsure by about that much, and those from the blank were mostly more negative than the measured ones.", "threshold_shift_of_all_cells_V": {"mean": -0.661, "standard_error": 0.072, "cells": 127, "mean_from_the_stack_with_no_layer": -0.252}, "r2SCAN": {"vacuum_step_hafnia_less_silica_eV": -0.068, "slab_gap_eV": 3.482, "highest_filled_state_shares": {"O": 0.95, "Si": 0.0, "Hf": 0.05, "Mg": 0.0, "Po": 0.0}, "lowest_empty_state_shares": {"O": 0.49, "Si": 0.01, "Hf": 0.01, "Mg": 0.02, "Po": 0.47}, "threshold_shift_V": -1.915, "largest_force_left_eV_per_angstrom": 0.994, "dopants": {"Mg": {"effective_coordination_number": 4.32, "oxygen_bond_angstrom": 2.007, "share_of_its_oxygens_on_Si": 0.35, "share_of_its_oxygens_on_Hf": 0.39}, "Po": {"effective_coordination_number": 3.6, "oxygen_bond_angstrom": 2.077, "share_of_its_oxygens_on_Si": 0.4, "share_of_its_oxygens_on_Hf": 0.25}}, "Si_O_Si_bridges": 43, "oxygens_on_one_Si": 11, "O_O_bonds": 0}, "structure_from_the_learned_potentials": {"cell_angstrom": [10.5, 10.5, 30.0], "elements": "O Si O O O O O O O O O O O Si Si Si O O Si Si O O O O Si Si O Si Si O Si O Si O O O O Si O Si Si O O O Si O O O O O Si O O O O O O O Si O Si O Si O O Si Si Si Si O O O Hf O O Hf Hf O O O O O O O O O O O O Hf O O O Hf O Hf O O O O O O Hf O Hf O O Hf Hf Hf O O Hf O O O Hf Hf O O O O Hf O Hf Hf O Hf O Hf O Hf O O Hf Hf O O O Hf O O O Hf O O Mg Po O O O Po O O O O O Po O Mg O O O O Po Mg Po Mg O O O Mg Po Mg", "tags": "011001110001000011001101111100011001001110000010100101100001111000110011111211222221112122211112112122211122112122221122112121221122211222111212111111111111111111111111111111", "positions_angstrom": [[9.02, 7.674, 6.108], [9.212, 8.93, 11.709], [4.187, 6.418, 12.931], [6.569, 7.898, 8.718], [5.704, 0.952, 7.76], [1.948, 8.364, 12.182], [9.962, 7.707, 12.545], [2.604, 1.904, 9.34], [7.184, 9.766, 6.171], [5.627, 4.313, 5.542], [6.888, 3.154, 7.427], [0.312, 2.255, 10.358], [9.786, 10.264, 6.068], [10.114, 6.482, 6.446], [3.222, 9.884, 6.389], [6.782, 3.162, 5.799], [1.47, 6.035, 13.057], [3.226, 5.976, 10.596], [4.653, 4.762, 6.808], [9.652, 3.538, 6.083], [5.736, 6.202, 10.507], [4.335, 8.35, 11.102], [3.261, 10.345, 7.941], [5.663, 2.612, 9.827], [2.919, 5.795, 13.821], [1.944, 5.987, 9.643], [2.378, 10.04, 10.332], [0.897, 7.166, 12.038], [9.175, 4.836, 8.705], [6.327, 1.685, 5.308], [5.993, 0.391, 6.236], [6.877, 10.291, 9.905], [3.107, 9.296, 11.595], [0.166, 2.249, 5.941], [3.303, 5.57, 6.384], [7.682, 3.306, 11.764], [5.41, 5.811, 7.774], [2.508, 6.942, 6.801], [6.09, 0.147, 13.721], [2.887, 2.812, 13.216], [7.554, 8.95, 9.42], [2.224, 7.022, 8.393], [3.272, 8.268, 6.308], [9.987, 6.098, 8.039], [8.67, 9.215, 6.599], [1.891, 0.118, 5.767], [8.607, 9.958, 12.802], [4.352, 3.371, 7.645], [4.313, 2.048, 13.402], [10.084, 5.055, 5.636], [0.534, 0.724, 6.471], [1.702, 4.396, 9.367], [1.067, 7.062, 6.089], [1.735, 1.964, 13.981], [3.152, 4.222, 13.942], [8.748, 9.251, 8.22], [8.274, 3.358, 5.227], [9.363, 3.619, 7.666], [5.638, 2.512, 8.233], [2.479, 3.126, 11.662], [4.556, 0.49, 13.912], [7.744, 8.11, 15.337], [9.237, 2.974, 11.092], [4.597, 10.316, 5.668], [0.81, 0.624, 8.1], [6.348, 6.304, 8.974], [1.766, 2.981, 10.211], [4.436, 6.738, 11.316], [2.168, 0.381, 8.99], [7.698, 5.417, 8.969], [10.229, 9.805, 10.834], [0.75, 6.632, 10.524], [0.256, 7.892, 19.288], [7.308, 6.353, 20.913], [7.276, 9.014, 21.127], [2.012, 0.906, 24.34], [2.012, 0.041, 20.636], [9.015, 3.948, 19.18], [3.761, 7.305, 24.772], [3.761, 10.112, 24.713], [7.26, 10.114, 24.72], [7.263, 2.055, 24.771], [3.762, 4.862, 24.718], [5.424, 1.394, 18.852], [7.308, 3.796, 21.124], [1.784, 3.966, 19.075], [9.002, 4.909, 22.764], [1.957, 9.136, 19.227], [9.01, 7.63, 22.957], [9.011, 0.908, 24.343], [5.51, 10.157, 22.759], [3.771, 1.079, 20.792], [0.22, 9.026, 21.086], [5.493, 10.496, 20.593], [0.257, 1.076, 20.821], [2.012, 6.157, 24.345], [7.229, 3.166, 17.368], [3.765, 6.355, 20.898], [9.0, 10.158, 22.759], [8.788, 5.417, 15.639], [7.259, 4.864, 24.726], [5.51, 4.908, 22.763], [5.513, 0.907, 24.344], [5.889, 9.297, 18.969], [5.51, 5.31, 20.686], [3.881, 9.026, 20.997], [3.761, 2.053, 24.77], [0.262, 3.493, 23.245], [0.187, 2.533, 19.312], [2.04, 5.238, 20.623], [2.009, 4.904, 22.762], [5.914, 5.784, 16.127], [3.763, 8.742, 23.242], [2.012, 2.378, 22.953], [5.512, 7.63, 22.959], [2.009, 10.153, 22.757], [3.799, 7.869, 19.296], [9.05, 5.231, 20.685], [0.259, 10.112, 24.71], [0.262, 7.305, 24.77], [0.306, 6.36, 20.687], [3.752, 3.625, 17.431], [0.262, 8.742, 23.241], [5.6, 3.972, 19.219], [7.262, 3.498, 23.247], [8.992, 10.46, 20.64], [7.263, 7.306, 24.773], [3.762, 3.494, 23.244], [2.28, 6.567, 18.891], [7.246, 2.599, 19.423], [0.263, 2.053, 24.769], [9.01, 6.159, 24.348], [5.514, 2.38, 22.959], [9.023, 9.069, 19.162], [7.324, 7.821, 19.477], [5.513, 6.158, 24.348], [9.012, 2.382, 22.956], [0.26, 4.863, 24.716], [7.383, 0.527, 16.35], [3.691, 2.671, 19.22], [0.224, 3.781, 21.105], [2.011, 7.627, 22.955], [4.11, 0.248, 15.489], [7.261, 8.747, 23.245], [2.587, 6.278, 15.359], [8.196, 8.171, 10.691], [5.639, 10.482, 17.293], [8.501, 2.224, 15.974], [9.546, 4.343, 10.21], [8.926, 1.398, 19.163], [1.821, 8.899, 14.938], [2.326, 9.938, 16.573], [9.798, 2.505, 12.62], [7.17, 1.075, 20.869], [10.087, 2.727, 17.171], [8.479, 1.753, 10.175], [3.689, 3.798, 20.995], [0.548, 7.108, 15.576], [0.56, 5.627, 16.97], [9.282, 4.973, 17.487], [3.589, 10.243, 12.786], [1.993, 1.435, 18.993], [8.945, 6.56, 18.893], [0.626, 8.357, 17.206], [6.695, 1.536, 11.257], [9.811, 0.57, 9.51], [0.18, 0.76, 13.207], [7.708, 9.931, 14.611], [9.696, 0.594, 14.962], [5.545, 6.75, 19.11], [3.88, 8.937, 17.421], [2.351, 5.016, 17.395], [7.227, 6.286, 14.75], [5.57, 4.254, 17.213]]}, "structure_after_r2SCAN": {"cell_angstrom": [10.5, 10.5, 30.0], "elements": "O Si O O O O O O O O O O O Si Si Si O O Si Si O O O O Si Si O Si Si O Si O Si O O O O Si O Si Si O O O Si O O O O O Si O O O O O O O Si O Si O Si O O Si Si Si Si O O O Hf O O Hf Hf O O O O O O O O O O O O Hf O O O Hf O Hf O O O O O O Hf O Hf O O Hf Hf Hf O O Hf O O O Hf Hf O O O O Hf O Hf Hf O Hf O Hf O Hf O O Hf Hf O O O Hf O O O Hf O O Mg Po O O O Po O O O O O Po O Mg O O O O Po Mg Po Mg O O O Mg Po Mg", "tags": "011001110001000011001101111100011001001110000010100101100001111000110011111211222221112122211112112122211122112122221122112121221122211222111212111111111111111111111111111111", "positions_angstrom": [[9.02, 7.674, 6.108], [9.218, 8.927, 11.733], [4.205, 6.523, 12.813], [6.569, 7.898, 8.718], [5.704, 0.952, 7.76], [1.984, 8.323, 12.136], [9.986, 7.634, 12.446], [2.639, 1.894, 9.346], [7.184, 9.766, 6.171], [5.627, 4.313, 5.542], [6.888, 3.154, 7.427], [0.319, 2.245, 10.294], [9.786, 10.264, 6.068], [10.114, 6.482, 6.446], [3.222, 9.884, 6.389], [6.782, 3.162, 5.799], [1.492, 5.972, 12.895], [3.245, 5.918, 10.514], [4.653, 4.762, 6.808], [9.652, 3.538, 6.083], [5.756, 6.19, 10.495], [4.297, 8.345, 10.933], [3.261, 10.345, 7.941], [5.667, 2.691, 9.811], [2.943, 5.929, 13.708], [1.95, 5.942, 9.577], [2.313, 10.043, 10.334], [0.92, 7.13, 11.924], [9.175, 4.836, 8.705], [6.327, 1.685, 5.308], [5.993, 0.391, 6.236], [6.94, 10.336, 9.889], [3.118, 9.285, 11.531], [0.166, 2.249, 5.941], [3.303, 5.57, 6.384], [7.673, 3.309, 11.866], [5.41, 5.811, 7.774], [2.508, 6.942, 6.801], [6.187, 0.4, 13.426], [2.932, 2.997, 13.087], [7.554, 8.96, 9.422], [2.224, 7.022, 8.393], [3.272, 8.268, 6.308], [9.987, 6.098, 8.039], [8.67, 9.215, 6.599], [1.891, 0.118, 5.767], [8.702, 9.804, 12.985], [4.352, 3.371, 7.645], [4.347, 2.184, 13.028], [10.084, 5.055, 5.636], [0.534, 0.724, 6.471], [1.674, 4.378, 9.238], [1.067, 7.062, 6.089], [1.875, 2.096, 13.922], [3.246, 4.362, 13.878], [8.748, 9.251, 8.22], [8.274, 3.358, 5.227], [9.363, 3.619, 7.666], [5.638, 2.512, 8.233], [2.409, 3.302, 11.58], [4.635, 0.688, 13.667], [7.219, 9.103, 15.806], [9.238, 3.047, 11.151], [4.597, 10.316, 5.668], [0.81, 0.624, 8.1], [6.348, 6.304, 8.974], [1.746, 2.994, 10.136], [4.427, 6.744, 11.21], [2.168, 0.381, 8.99], [7.698, 5.417, 8.969], [10.182, 9.837, 10.846], [0.754, 6.618, 10.42], [0.152, 8.646, 18.758], [7.218, 7.201, 20.277], [7.152, 9.852, 20.46], [1.945, 1.761, 23.732], [1.954, 0.841, 20.031], [8.982, 4.717, 18.635], [3.694, 8.16, 24.163], [3.694, 10.967, 24.104], [7.193, 10.969, 24.112], [7.196, 2.91, 24.162], [3.695, 5.717, 24.109], [5.425, 2.221, 18.248], [7.241, 4.632, 20.519], [1.778, 4.705, 18.542], [8.935, 5.764, 22.156], [1.864, 9.955, 18.556], [8.943, 8.485, 22.348], [8.944, 1.763, 23.734], [5.443, 11.012, 22.15], [3.719, 1.904, 20.193], [0.178, 9.863, 20.467], [5.413, 11.305, 19.998], [0.195, 1.89, 20.218], [1.945, 7.012, 23.736], [7.393, 4.196, 16.702], [3.688, 7.163, 20.271], [8.934, 11.013, 22.15], [8.779, 6.748, 15.18], [7.192, 5.72, 24.117], [5.444, 5.764, 22.155], [5.446, 1.762, 23.736], [5.602, 10.072, 18.34], [5.439, 6.111, 20.078], [3.756, 9.855, 20.38], [3.694, 2.908, 24.162], [0.195, 4.348, 22.636], [0.152, 3.321, 18.733], [1.932, 6.029, 20.056], [1.942, 5.759, 22.154], [5.798, 6.483, 15.544], [3.696, 9.598, 22.633], [1.945, 3.233, 22.344], [5.445, 8.485, 22.35], [1.942, 11.008, 22.149], [3.704, 8.596, 18.716], [8.956, 6.053, 20.106], [0.192, 10.967, 24.102], [0.195, 8.16, 24.162], [0.183, 7.181, 20.178], [3.714, 4.35, 16.871], [0.195, 9.597, 22.632], [5.588, 4.766, 18.611], [7.195, 4.353, 22.639], [8.918, 11.273, 20.028], [7.196, 8.161, 24.164], [3.695, 4.349, 22.636], [2.058, 7.338, 18.391], [7.216, 3.411, 18.847], [0.196, 2.908, 24.161], [8.943, 7.014, 23.739], [5.447, 3.235, 22.35], [8.931, 9.862, 18.566], [7.203, 8.636, 18.808], [5.446, 7.013, 23.74], [8.945, 3.237, 22.348], [0.193, 5.718, 24.107], [7.348, 1.516, 15.915], [3.632, 3.461, 18.66], [0.18, 4.618, 20.51], [1.944, 8.482, 22.346], [4.232, 0.647, 15.237], [7.194, 9.602, 22.636], [2.577, 6.687, 15.086], [8.165, 8.198, 10.722], [5.694, 11.328, 16.758], [8.641, 3.009, 15.415], [9.548, 4.378, 10.217], [8.867, 2.184, 18.546], [1.43, 9.832, 14.391], [2.184, 10.454, 16.19], [9.963, 2.774, 12.592], [7.106, 1.907, 20.263], [10.156, 3.4, 16.61], [8.493, 1.819, 10.225], [3.664, 4.634, 20.403], [0.381, 7.543, 15.158], [0.378, 6.134, 16.508], [8.971, 5.756, 16.976], [3.704, 10.264, 12.652], [1.955, 2.189, 18.386], [8.852, 7.346, 18.31], [0.434, 8.948, 16.645], [6.671, 1.618, 11.22], [9.783, 0.608, 9.522], [0.332, 0.893, 13.188], [7.806, 10.602, 14.585], [9.682, 1.114, 14.81], [5.455, 7.511, 18.477], [3.436, 9.002, 16.66], [2.276, 5.714, 16.881], [7.026, 7.586, 14.516], [5.518, 4.959, 16.618]]}, "run_times": ["melt and quench of 2 cells with the learned potential PET-MAD, 64 runs (174 atoms): 2,159 to 5,844 s each on 4 vCPUs (AMD EPYC, Intel Xeon).", "r²SCAN relaxation, 128 runs (174 atoms): 508 to 2,954 s each on 16 vCPUs (AMD EPYC, Intel Xeon).", "HSE06 single point, 4 runs (174 atoms): 959 to 1,443 s each on 16 vCPUs (AMD EPYC)."]}